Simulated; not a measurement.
{"series": "The ions of RuFₙCl2, in the gas", "what_changes": "the number of F ligands, n", "about": "These values are gathered from the members' own records, and the series may have further members that aren't given here. A pair of members is compared in the methods that have both. The methods disagree on it if two put it in opposite orders, each by more than any stated margin, and it's otherwise too close to tell if one is within that margin. Signs are counted likewise. A percentage is null where the mean size is within the margin. Agreement between methods doesn't show that they're right.", "quantities": [{"quantity": "the vertical ionisation energy, in eV", "methods_and_checks": ["Single points in PySCF, in a triple-zeta basis with diffuse functions (quadruple zeta for CCSD(T)), on ωB97X-D3(BJ) structures, with a shared spin–orbit shift and, unless the value is vertical, zero-point energy. A member may never have been made. The check that follows covers only the members that are marked as within it. On 24 measured vertical ionisation energies of transition metals' compounds (d⁰ and d¹⁰ halides and oxides, metallocenes and two carbonyls), ωB97M-V is off by a mean of 0.22 eV (2.3%), which passes the limit of 5% that was set beforehand, as do its trends."], "members": [{"member": "RuCl2", "ωB97M-V": 10.28, "PBE0-D3(BJ)": 9.93, "r²SCAN-D4": 9.69, "B2GP-PLYP-D3(BJ)": 9.98, "CCSD(T)": 9.99}, {"member": "RuFCl2", "note": "In B2GP-PLYP-D3(BJ), RuFCl2 slid away from the electronic state that it started in.", "ωB97M-V": 10.19, "PBE0-D3(BJ)": 9.89, "r²SCAN-D4": 9.63, "B2GP-PLYP-D3(BJ)": 9.77, "CCSD(T)": 9.95}, {"member": "RuF2Cl2", "note": "The methods disagree on the spin of RuF2Cl2: the quintet is lower in PBE0-D3(BJ), r²SCAN-D4 and B2GP-PLYP-D3(BJ), by up to 0.23 eV. The relaxed RuF2Cl2 is taken as the triplet in every method. The singlet of RuF2Cl2 lies too close to its triplet to be sure of its spin.", "ωB97M-V": 10.63, "PBE0-D3(BJ)": 10.31, "r²SCAN-D4": 9.88, "B2GP-PLYP-D3(BJ)": 10.3, "CCSD(T)": 10.34}], "agreement": {"margin": 0.05, "all methods": {"on_each_member's_sign": {"agree": 3, "disagree": 0}, "on_each_pair's_order": {"agree": 2, "disagree": 0, "too_close_to_tell": 1}}, "PBE0-D3(BJ) against ωB97M-V": {"on_each_member's_sign": {"agree": 3, "disagree": 0}, "on_each_pair's_order": {"agree": 2, "disagree": 0, "too_close_to_tell": 1}, "mean_difference": -0.323, "mean_absolute_difference_as_percent_of_the_mean_size": 3.1, "mean_absolute_difference_in_changes_between_members_as_percent_of_their_mean_size": 11.4}, "r²SCAN-D4 against ωB97M-V": {"on_each_member's_sign": {"agree": 3, "disagree": 0}, "on_each_pair's_order": {"agree": 3, "disagree": 0}, "mean_difference": -0.633, "mean_absolute_difference_as_percent_of_the_mean_size": 6.1, "mean_absolute_difference_in_changes_between_members_as_percent_of_their_mean_size": 43.2}, "B2GP-PLYP-D3(BJ) against ωB97M-V": {"on_each_member's_sign": {"agree": 3, "disagree": 0}, "on_each_pair's_order": {"agree": 3, "disagree": 0}, "mean_difference": -0.35, "mean_absolute_difference_as_percent_of_the_mean_size": 3.4, "mean_absolute_difference_in_changes_between_members_as_percent_of_their_mean_size": 27.3}, "CCSD(T) against ωB97M-V": {"on_each_member's_sign": {"agree": 3, "disagree": 0}, "on_each_pair's_order": {"agree": 2, "disagree": 0, "too_close_to_tell": 1}, "mean_difference": -0.273, "mean_absolute_difference_as_percent_of_the_mean_size": 2.6, "mean_absolute_difference_in_changes_between_members_as_percent_of_their_mean_size": 11.4}}}, {"quantity": "the adiabatic ionisation energy, in eV", "methods_and_checks": ["Single points in PySCF, in a triple-zeta basis with diffuse functions (quadruple zeta for CCSD(T)), on ωB97X-D3(BJ) structures, with a shared spin–orbit shift and, unless the value is vertical, zero-point energy. A member may never have been made. Each ion has the lowest form that any start reached. Other isomers weren't searched for, and may lie lower. The check that follows covers only the members that are marked as within it. On 23 measured adiabatic ionisation energies of transition metals' compounds (small oxides, carbonyls, Cp compounds and three monofluorides), ωB97M-V is off by a mean of 0.22 eV (2.9%), which passes the limit of 5% that was set beforehand, as do its trends."], "members": [{"member": "RuCl2", "ωB97M-V": 9.78, "PBE0-D3(BJ)": 9.65, "r²SCAN-D4": 9.43, "B2GP-PLYP-D3(BJ)": 9.64, "CCSD(T)": 9.78}, {"member": "RuFCl2", "note": "In B2GP-PLYP-D3(BJ), RuFCl2 slid away from the electronic state that it started in. The quintet of RuFCl2⁺ lies too close to its triplet to be sure of its spin.", "ωB97M-V": 10.02, "PBE0-D3(BJ)": 9.82, "r²SCAN-D4": 9.58, "B2GP-PLYP-D3(BJ)": 9.63, "CCSD(T)": 9.86}, {"member": "RuF2Cl2", "note": "The methods disagree on the spin of RuF2Cl2: the quintet is lower in PBE0-D3(BJ), r²SCAN-D4 and B2GP-PLYP-D3(BJ), by up to 0.23 eV. The relaxed RuF2Cl2 is taken as the triplet in every method. The singlet of RuF2Cl2 lies too close to its triplet to be sure of its spin.", "ωB97M-V": 10.32, "PBE0-D3(BJ)": 10.13, "r²SCAN-D4": 9.85, "B2GP-PLYP-D3(BJ)": 9.94, "CCSD(T)": 10.19}], "agreement": {"margin": 0.05, "all methods": {"on_each_member's_sign": {"agree": 3, "disagree": 0}, "on_each_pair's_order": {"agree": 2, "disagree": 0, "too_close_to_tell": 1}}, "PBE0-D3(BJ) against ωB97M-V": {"on_each_member's_sign": {"agree": 3, "disagree": 0}, "on_each_pair's_order": {"agree": 3, "disagree": 0}, "mean_difference": -0.173, "mean_absolute_difference_as_percent_of_the_mean_size": 1.7, "mean_absolute_difference_in_changes_between_members_as_percent_of_their_mean_size": 13.0}, "r²SCAN-D4 against ωB97M-V": {"on_each_member's_sign": {"agree": 3, "disagree": 0}, "on_each_pair's_order": {"agree": 3, "disagree": 0}, "mean_difference": -0.42, "mean_absolute_difference_as_percent_of_the_mean_size": 4.2, "mean_absolute_difference_in_changes_between_members_as_percent_of_their_mean_size": 22.2}, "B2GP-PLYP-D3(BJ) against ωB97M-V": {"on_each_member's_sign": {"agree": 3, "disagree": 0}, "on_each_pair's_order": {"agree": 2, "disagree": 0, "too_close_to_tell": 1}, "mean_difference": -0.303, "mean_absolute_difference_as_percent_of_the_mean_size": 3.0, "mean_absolute_difference_in_changes_between_members_as_percent_of_their_mean_size": 46.3}, "CCSD(T) against ωB97M-V": {"on_each_member's_sign": {"agree": 3, "disagree": 0}, "on_each_pair's_order": {"agree": 3, "disagree": 0}, "mean_difference": -0.0967, "mean_absolute_difference_as_percent_of_the_mean_size": 1.0, "mean_absolute_difference_in_changes_between_members_as_percent_of_their_mean_size": 29.6}}}, {"quantity": "the adiabatic electron affinity, in eV", "methods_and_checks": ["Single points in PySCF, in a triple-zeta basis with diffuse functions (quadruple zeta for CCSD(T)), on ωB97X-D3(BJ) structures, with a shared spin–orbit shift and, unless the value is vertical, zero-point energy. A member may never have been made. Each ion has the lowest form that any start reached. Other isomers weren't searched for, and may lie lower. The check that follows covers only the members that are marked as within it. On 36 measured adiabatic electron affinities of transition metals' compounds (mostly oxides and carbonyls, with only two halides), ωB97M-V is off by a mean of 0.20 eV (9.8%), which passes the limit of 12% that was set beforehand, as do its trends."], "members": [{"member": "RuCl2", "ωB97M-V": 2.74, "PBE0-D3(BJ)": 2.48, "r²SCAN-D4": 2.47, "B2GP-PLYP-D3(BJ)": 2.67, "CCSD(T)": 2.65}, {"member": "RuFCl2", "note": "In B2GP-PLYP-D3(BJ), RuFCl2 slid away from the electronic state that it started in.", "ωB97M-V": 3.58, "PBE0-D3(BJ)": 3.33, "r²SCAN-D4": 3.12, "B2GP-PLYP-D3(BJ)": 3.52, "CCSD(T)": 3.59}, {"member": "RuF2Cl2", "note": "The methods disagree on the spin of RuF2Cl2: the quintet is lower in PBE0-D3(BJ), r²SCAN-D4 and B2GP-PLYP-D3(BJ), by up to 0.23 eV. The relaxed RuF2Cl2 is taken as the triplet in every method. The singlet of RuF2Cl2 lies too close to its triplet to be sure of its spin.", "ωB97M-V": 4.65, "PBE0-D3(BJ)": 4.45, "r²SCAN-D4": 4.33, "B2GP-PLYP-D3(BJ)": 4.5, "CCSD(T)": 4.67}], "agreement": {"margin": 0.05, "all methods": {"on_each_member's_sign": {"agree": 3, "disagree": 0}, "on_each_pair's_order": {"agree": 3, "disagree": 0}}, "PBE0-D3(BJ) against ωB97M-V": {"on_each_member's_sign": {"agree": 3, "disagree": 0}, "on_each_pair's_order": {"agree": 3, "disagree": 0}, "mean_difference": -0.237, "mean_absolute_difference_as_percent_of_the_mean_size": 6.5, "mean_absolute_difference_in_changes_between_members_as_percent_of_their_mean_size": 3.1}, "r²SCAN-D4 against ωB97M-V": {"on_each_member's_sign": {"agree": 3, "disagree": 0}, "on_each_pair's_order": {"agree": 3, "disagree": 0}, "mean_difference": -0.35, "mean_absolute_difference_as_percent_of_the_mean_size": 9.6, "mean_absolute_difference_in_changes_between_members_as_percent_of_their_mean_size": 9.9}, "B2GP-PLYP-D3(BJ) against ωB97M-V": {"on_each_member's_sign": {"agree": 3, "disagree": 0}, "on_each_pair's_order": {"agree": 3, "disagree": 0}, "mean_difference": -0.0933, "mean_absolute_difference_as_percent_of_the_mean_size": 2.6, "mean_absolute_difference_in_changes_between_members_as_percent_of_their_mean_size": 4.7}, "CCSD(T) against ωB97M-V": {"on_each_member's_sign": {"agree": 3, "disagree": 0}, "on_each_pair's_order": {"agree": 3, "disagree": 0}, "mean_difference": -0.02, "mean_absolute_difference_as_percent_of_the_mean_size": 1.1, "mean_absolute_difference_in_changes_between_members_as_percent_of_their_mean_size": 5.8}}}, {"quantity": "the peak of the total cross section for ionisation by electrons, in Å²", "methods_and_checks": ["The binary-encounter-Bethe (BEB) model, on PySCF's Hartree–Fock orbitals with its threshold moved to DFT's ionisation energy, or on G₀W₀'s levels from ωB97X-D3(BJ). Both have core potentials beyond Ne. On 1 measured peak cross section of a transition metal's compound, BEB on Hartree–Fock's levels is off by 0.30 Å² (2.0%), but that is too few to judge."], "members": [{"member": "RuCl2", "BEB on Hartree–Fock's levels": 10.7, "BEB on G₀W₀'s levels": 12.4}, {"member": "RuFCl2", "note": "Hartree–Fock settled in another electronic state than DFT's, so the sum on its levels is rougher than usual. In B2GP-PLYP-D3(BJ), RuFCl2 slid away from the electronic state that it started in.", "BEB on Hartree–Fock's levels": 10.7, "BEB on G₀W₀'s levels": 12.9}, {"member": "RuF2Cl2", "note": "The methods disagree on the spin of RuF2Cl2: the quintet is lower in PBE0-D3(BJ), r²SCAN-D4 and B2GP-PLYP-D3(BJ), by up to 0.23 eV. The relaxed RuF2Cl2 is taken as the triplet in every method. The singlet of RuF2Cl2 lies too close to its triplet to be sure of its spin.", "BEB on Hartree–Fock's levels": 11.2, "BEB on G₀W₀'s levels": 13.7}], "agreement": {"BEB on G₀W₀'s levels against BEB on Hartree–Fock's levels": {"on_each_member's_sign": {"agree": 3, "disagree": 0}, "on_each_pair's_order": {"agree": 2, "disagree": 0, "too_close_to_tell": 1}, "mean_difference": 2.13, "mean_absolute_difference_as_percent_of_the_mean_size": 19.6, "mean_absolute_difference_in_changes_between_members_as_percent_of_their_mean_size": 160.0}}}, {"quantity": "the mean static electronic polarisability, in Å³", "methods_and_checks": ["ωB97M-V without its VV10 term, in PySCF, with all electrons in x2c-TZVPPall and diffuse functions. The polarisability is the electronic part alone, from the dipole in small static fields. The check that follows covers only the members that are marked as within it. On 16 measured polarisabilities (of hydrides, halides, three metallocenes and OsO4), ωB97M-V is off by a mean of 0.31 Å³ (3.6%), which passes the limit of 6% that was set beforehand, as do its trends."], "members": [{"member": "RuCl2", "ωB97M-V": 9.79}, {"member": "RuFCl2", "note": "In B2GP-PLYP-D3(BJ), RuFCl2 slid away from the electronic state that it started in.", "ωB97M-V": 10.3}, {"member": "RuF2Cl2", "note": "The methods disagree on the spin of RuF2Cl2: the quintet is lower in PBE0-D3(BJ), r²SCAN-D4 and B2GP-PLYP-D3(BJ), by up to 0.23 eV. The relaxed RuF2Cl2 is taken as the triplet in every method. The singlet of RuF2Cl2 lies too close to its triplet to be sure of its spin.", "ωB97M-V": 10.3}]}]}